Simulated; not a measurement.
{"formula": "C6H6IN", "space_group": "P3_2", "property": "spin–orbit splittings at the band edges", "method": {"name": "r²SCAN with spin–orbit coupling", "program": "dft", "known_error": "In our tests on 11 semiconductors with no atom heavier than tellurium, r²SCAN's split-off energies were typically 5% under the measured ones (in Carrier and Wei, arXiv:cond-mat/0403409), while its gaps are usually too narrow, and its spin splittings have had only one test against measurement (Sakano et al., arXiv:1205.3005)."}, "notes": ["The bands, and so the gap, were made self-consistent with spin–orbit coupling, with no atom moved.", "Coordinates of k are in the reciprocal axes of the conventional cell.", "The remaining notes are on the crystal's structure and ground state.", "In a crystal of molecules, the gap in r²SCAN+rVV10 was typically 35 to 45% narrower than by G₀W₀ in our tests."], "values": {"r²SCAN_gap_without_the_coupling_eV": 3.31, "r²SCAN_gap_with_the_coupling_eV": 3.28, "valence_top_at": "near k = (0.33, 0, 0.5)", "conduction_bottom_at": "near k = (0.67, −0.33, 0.03)", "valence_spin_splitting_meV": 2, "valence_spin_splitting_coefficient_α_eV_Å": "under 0.05", "conduction_spin_splitting_meV": 17}, "structure": {"cell": {"a": 11.159, "c": 4.441}, "sites": [["C", "3a", 0.005, 0.3203, 0], ["C", "3a", 0.0662, 0.2492, 0.1291], ["C", "3a", 0.0747, 0.4259, 0.7917], ["C", "3a", 0.0884, 0.7976, 0.3753], ["C", "3a", 0.1239, 0.7273, 0.17], ["C", "3a", 0.2092, 0.4645, 0.7081], ["H", "3a", 0.0237, 0.4777, 0.6934], ["H", "3a", 0.0582, 0.1143, 0.4482], ["H", "3a", 0.0482, 0.6217, 0.111], ["H", "3a", 0.2199, 0.0763, 0.7862], ["H", "3a", 0.2536, 0.2406, 0.1473], ["H", "3a", 0.2627, 0.5457, 0.543], ["N", "3a", 0.1428, 0.0034, 0.6585], ["I", "3a", 0.4662, 0.1953, 0.4734]], "relaxed_in": "r²SCAN+rVV10", "starting_structure": "a measured one from the Crystallography Open Database"}, "ground_state": {"method": "r²SCAN+rVV10", "program": "dft", "energy_above_hull_meV_per_atom": 246, "magnetic_order": "none"}, "notes_on_the_results": {"notes": ["Without the coupling, the valence edge at L has three levels within 93 meV. With it, the second pair of levels there lies 53 meV lower than the first, and the third 94 meV lower. The closest fit to one threefold level has a split-off energy of 15 meV. That doesn't count as a value, since unrelated levels can fit so small an energy by chance.", "Without the coupling, the conduction edge isn't a threefold level that lies clear of the other bands, so it gets no split-off energy.", "Spins at the valence edge: the band's two branches lie 1.8 meV apart. The edge lies 0.108 Å⁻¹ from L, where time reversal makes them meet, and 1.3 meV higher than the band there. Near L they have no splitting that is linear in k, or one with a coefficient under 0.05 eV Å. The fit gives about 0.023, which is too small to be resolved here.", "Spins at the conduction edge: the band's two branches lie 17 meV apart. The edge lies 0.193 Å⁻¹ from M, where time reversal makes them meet, and 10 meV lower than the band there. The mean of the two branches is lower at the edge too, and without the coupling the edge already lies 0.15 Å⁻¹ from M. So it has been moved by something besides the splitting, and no linear coefficient describes it. Close to M the band's branches part by 2αk, with α of 0.07 eV Å roughly along [1 2 −3], under 0.05 roughly along [1 1 3], and next to nothing at right angles to both, which doesn't count as the edge's."]}, "run_times": {"this_property": ["r²SCAN single point (42 atoms, 20 k-points): 24 s on 4 vCPUs (Intel Xeon).", "r²SCAN single point (42 atoms, 81 k-points): 12 s on 16 vCPUs (Intel Xeon).", "r²SCAN single point with band energies, 3 runs (42 atoms, 20 k-points): from 12 s (bands at 20 k-points) to 15 s (bands at 32 k-points) on 16 vCPUs (AMD EPYC), summing to 40 s.", "r²SCAN+SOC single point with band energies (42 atoms, 20 k-points, with a search for the band edges over many further k-points): 57 s on 16 vCPUs (AMD EPYC).", "Together these used 31 vCPU-minutes."]}}